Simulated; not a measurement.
{"formula": "Ca5Sn2As6", "space_group": "Pbam", "property": "surface energy and band edges", "of": {"face": "(1 1 0)", "termination": "Ca, with As at 0.82 Å, Ca at 1.78 Å and SnAs2 at 2.80 Å beneath it as cut"}, "method": {"name": "r²SCAN+rVV10 on a slab, with HSE06 for the band edges that are marked so", "program": "dft", "known_error": "In our tests on ten faces, ionisation energies were on average 0.4 eV off in HSE06 and 0.8 in r²SCAN, and up to 1.1 and 1.7 too low (MgO), and seven faces' affinities 0.3 and 0.4 eV off on average, and up to 0.9 and 1.2; the surface energy is untested."}, "notes": ["The band edges are the crystal's own, and leave out the face's states in the gap.", "The cut isn't flat, but goes round some atoms.", "The cut breaks 21.6 Ca–As (2.99 to 3.16 Å) bonds per nm², for the two new faces together.", "The slab is bare and stoichiometric. A learned potential (PET-OMat) chose its cut and starting positions, from which r²SCAN+rVV10 relaxed it, with its middle held. A reconstruction may have been missed.", "The values leave out spin–orbit coupling."], "caution": "The crystal's structure or ground state is in some doubt; see the notes after the results.", "structure": {"cell": {"a": 11.806, "b": 13.577, "c": 4.124}, "sites": [["Ca", "2a", 0, 0, 0], ["Ca", "4g", 0.1234, 0.2396, 0], ["Ca", "4g", 0.128, 0.5656, 0], ["Sn", "4h", 0.2141, 0.8927, 0.5], ["As", "4g", 0.1259, 0.7982, 0], ["As", "4h", 0.0674, 0.3877, 0.5], ["As", "4h", 0.1693, 0.0808, 0.5]], "relaxed_in": "r²SCAN+rVV10", "starting_structure": "a calculated one from the Materials Project", "slab": {"atoms": 78, "thickness_A": 26.7, "surface_cell": {"a": 4.12, "b": 17.99, "gamma": 90.0}}}, "values": {"surface_energy_J_per_m2": 0.84, "ionisation_energy_eV": 2.25, "electron_affinity_eV": 1.71, "ionisation_energy_hse06_eV": 2.32, "electron_affinity_hse06_eV": 1.52, "gap_at_face_eV": 0.3, "empty_surface_states_below_conduction_bottom_eV": 0.24, "tensile_surface_stress_averaged_over_directions_N_per_m": -0.6, "outer_atoms_move_out_from_slab_middle_A": {"Ca": -0.37}}, "ground_state": {"method": "r²SCAN+rVV10", "program": "dft", "energy_above_hull_meV_per_atom": 0, "magnetic_order": "none"}, "notes_on_the_results": {"notes": ["The remaining notes are on the crystal's structure and ground state.", "At its size, the gap in r²SCAN+rVV10 is typically 20 to 40% too narrow, by our tests, and can be under half the real one."]}, "run_times": {"this_property": ["The learned potential PET-OMat, first guess at the structure, which DFT may not use (26 atoms): 10 s on 4 vCPUs (Intel Xeon).", "The learned potential PET-OMat, screening and relaxations of candidate slabs, 3 runs (at most 128 atoms): from 68 s (1 face) to 5.5 min (14 faces) on 16 vCPUs, summing to 7.9 min.", "r²SCAN+rVV10 relaxation in a fixed cell, 6 runs (cell with vacuum): from 35 s (26 atoms, 12 k-points, 6 steps) to 2.8 min (78 atoms, 12 k-points, 7 steps) on 16 vCPUs (AMD EPYC), summing to 10 min.", "r²SCAN+rVV10 single point, 11 runs: from 17 s (26 atoms, 63 k-points) to 2.0 min (104 atoms, 12 k-points, cell with vacuum) on 16 vCPUs (AMD EPYC), summing to 8.1 min.", "r²SCAN+rVV10 single point (26 atoms, 8 k-points, cell with vacuum): 41 s on 4 vCPUs (AMD EPYC).", "r²SCAN+rVV10 single point with band energies, 4 runs: from 15 s (26 atoms, 32 k-points, bands at 1 k-point) to 5.0 min (104 atoms, 12 k-points, bands at 14 k-points, cell with vacuum) on 16 vCPUs (AMD EPYC), summing to 11 min.", "r²SCAN+rVV10 single point with band energies (26 atoms, 24 k-points, bands at 1 k-point): 30 s on 4 vCPUs (AMD EPYC).", "HSE06 single point with band energies (26 atoms, 24 k-points, bands at 7 k-points): 41 s on 32 vCPUs (AMD EPYC).", "HSE06 single point, 3 runs (cell with vacuum): from 82 s (26 atoms, 8 k-points) to 3.0 min (52 atoms, 4 k-points) on 16 vCPUs (AMD EPYC), summing to 7.1 min.", "Together these used 12 vCPU-hours.", "These runs were for 3 cuts of its faces together."]}}